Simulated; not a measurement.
{"series": "Monolayers of NbOI₂'s type, with Ta, Cl and X (Cl and X on alternate bridges, with the metals paired across Cl)", "what_changes": "the element X", "about": "These values are gathered from the members' own records, and the series may have further members that aren't given here. A pair of members is compared in the methods that have both. The methods disagree on it if two put it in opposite orders, each by more than any stated margin, and it's otherwise too close to tell if one is within that margin. Signs are counted likewise. A percentage is null where the mean size is within the margin. Agreement between methods doesn't show that they're right.", "quantities": [{"quantity": "the size of the polarisation along x, in pC/m", "methods_and_checks": ["Plane-wave PAW DFT in VASP, for free-standing layers with static nuclei, each in its method's own structure. Any values in HSE06 or the RPA are instead single points on the r²SCAN+rVV10 structures. Each layer's type of structure is assumed, and it may never have been made in that form. The layer has metal–oxygen chains along x, which halogens bridge along y, in a rectangular cell of 8 atoms. Its polar shift is the metals' along x, from midway between their oxygens. The pairing is the difference between the long and short metal–metal distances along y. The barrier is the top of the path over the polar form, with that form's lattice held. Polarisations, energies and gaps weren't checked against measurements. r²SCAN+rVV10's polar displacements are 21% off those measured in bulk crystals."], "members": [{"member": "TaOClBr (Cl and Br on alternate bridges, with the metals paired across Cl)", "note": "In r²SCAN+rVV10 and r²SCAN another form lies lower.", "r²SCAN+rVV10": 0.0, "r²SCAN": 0.0, "PBEsol": 0.0, "LDA": 0.0}, {"member": "TaOClI (Cl and I on alternate bridges, with the metals paired across Cl)", "r²SCAN+rVV10": 0.0, "r²SCAN": 0.0, "PBEsol": 0.0, "LDA": 0.0}, {"member": "TaOFCl (Cl and F on alternate bridges, with the metals paired across Cl)", "r²SCAN+rVV10": 0.0, "r²SCAN": 0.0, "PBEsol": 0.0, "LDA": 0.0}], "agreement": {"margin": 2.0, "all methods": {"on_each_member's_sign": {"agree": 0, "disagree": 0, "too_close_to_tell": 3}, "on_each_pair's_order": {"agree": 0, "disagree": 0, "too_close_to_tell": 3}}, "r²SCAN against r²SCAN+rVV10": {"on_each_member's_sign": {"agree": 0, "disagree": 0, "too_close_to_tell": 3}, "on_each_pair's_order": {"agree": 0, "disagree": 0, "too_close_to_tell": 3}, "mean_difference": 0.0, "mean_absolute_difference_as_percent_of_the_mean_size": null, "mean_absolute_difference_in_changes_between_members_as_percent_of_their_mean_size": null}, "PBEsol against r²SCAN+rVV10": {"on_each_member's_sign": {"agree": 0, "disagree": 0, "too_close_to_tell": 3}, "on_each_pair's_order": {"agree": 0, "disagree": 0, "too_close_to_tell": 3}, "mean_difference": 0.0, "mean_absolute_difference_as_percent_of_the_mean_size": null, "mean_absolute_difference_in_changes_between_members_as_percent_of_their_mean_size": null}, "LDA against r²SCAN+rVV10": {"on_each_member's_sign": {"agree": 0, "disagree": 0, "too_close_to_tell": 3}, "on_each_pair's_order": {"agree": 0, "disagree": 0, "too_close_to_tell": 3}, "mean_difference": 0.0, "mean_absolute_difference_as_percent_of_the_mean_size": null, "mean_absolute_difference_in_changes_between_members_as_percent_of_their_mean_size": null}}}, {"quantity": "the energy with no polar shift over the polar form's, on that form's lattice, in meV per cell", "methods_and_checks": ["Plane-wave PAW DFT in VASP, for free-standing layers with static nuclei, each in its method's own structure. Any values in HSE06 or the RPA are instead single points on the r²SCAN+rVV10 structures. Each layer's type of structure is assumed, and it may never have been made in that form. The layer has metal–oxygen chains along x, which halogens bridge along y, in a rectangular cell of 8 atoms. Its polar shift is the metals' along x, from midway between their oxygens. The pairing is the difference between the long and short metal–metal distances along y. The barrier is the top of the path over the polar form, with that form's lattice held. Polarisations, energies and gaps weren't checked against measurements. r²SCAN+rVV10's polar displacements are 21% off those measured in bulk crystals."], "members": [{"member": "TaOClBr (Cl and Br on alternate bridges, with the metals paired across Cl)", "note": "In r²SCAN+rVV10 and r²SCAN another form lies lower.", "r²SCAN+rVV10": 0.0, "r²SCAN": 0.0, "PBEsol": 0.0, "LDA": 0.0}, {"member": "TaOClI (Cl and I on alternate bridges, with the metals paired across Cl)", "r²SCAN+rVV10": 0.0, "r²SCAN": 0.0, "PBEsol": 0.0, "LDA": 0.0}, {"member": "TaOFCl (Cl and F on alternate bridges, with the metals paired across Cl)", "r²SCAN+rVV10": 0.0, "r²SCAN": 0.0, "PBEsol": 0.0, "LDA": 0.0}], "agreement": {"margin": 0.5, "all methods": {"on_each_member's_sign": {"agree": 0, "disagree": 0, "too_close_to_tell": 3}, "on_each_pair's_order": {"agree": 0, "disagree": 0, "too_close_to_tell": 3}}, "r²SCAN against r²SCAN+rVV10": {"on_each_member's_sign": {"agree": 0, "disagree": 0, "too_close_to_tell": 3}, "on_each_pair's_order": {"agree": 0, "disagree": 0, "too_close_to_tell": 3}, "mean_difference": 0.0, "mean_absolute_difference_as_percent_of_the_mean_size": null, "mean_absolute_difference_in_changes_between_members_as_percent_of_their_mean_size": null}, "PBEsol against r²SCAN+rVV10": {"on_each_member's_sign": {"agree": 0, "disagree": 0, "too_close_to_tell": 3}, "on_each_pair's_order": {"agree": 0, "disagree": 0, "too_close_to_tell": 3}, "mean_difference": 0.0, "mean_absolute_difference_as_percent_of_the_mean_size": null, "mean_absolute_difference_in_changes_between_members_as_percent_of_their_mean_size": null}, "LDA against r²SCAN+rVV10": {"on_each_member's_sign": {"agree": 0, "disagree": 0, "too_close_to_tell": 3}, "on_each_pair's_order": {"agree": 0, "disagree": 0, "too_close_to_tell": 3}, "mean_difference": 0.0, "mean_absolute_difference_as_percent_of_the_mean_size": null, "mean_absolute_difference_in_changes_between_members_as_percent_of_their_mean_size": null}}}, {"quantity": "the polar shift along x, in Å", "methods_and_checks": ["Plane-wave PAW DFT in VASP, for free-standing layers with static nuclei, each in its method's own structure. Any values in HSE06 or the RPA are instead single points on the r²SCAN+rVV10 structures. Each layer's type of structure is assumed, and it may never have been made in that form. The layer has metal–oxygen chains along x, which halogens bridge along y, in a rectangular cell of 8 atoms. Its polar shift is the metals' along x, from midway between their oxygens. The pairing is the difference between the long and short metal–metal distances along y. The barrier is the top of the path over the polar form, with that form's lattice held. Polarisations, energies and gaps weren't checked against measurements. r²SCAN+rVV10's polar displacements are 21% off those measured in bulk crystals."], "members": [{"member": "TaOClBr (Cl and Br on alternate bridges, with the metals paired across Cl)", "note": "In r²SCAN+rVV10 and r²SCAN another form lies lower.", "r²SCAN+rVV10": 0.0, "r²SCAN": 0.0, "PBEsol": 0.0, "LDA": 0.0}, {"member": "TaOClI (Cl and I on alternate bridges, with the metals paired across Cl)", "r²SCAN+rVV10": 0.0, "r²SCAN": 0.0, "PBEsol": 0.0, "LDA": 0.0}, {"member": "TaOFCl (Cl and F on alternate bridges, with the metals paired across Cl)", "r²SCAN+rVV10": 0.0, "r²SCAN": 0.0, "PBEsol": 0.0, "LDA": 0.0}], "agreement": {"margin": 0.01, "all methods": {"on_each_member's_sign": {"agree": 0, "disagree": 0, "too_close_to_tell": 3}, "on_each_pair's_order": {"agree": 0, "disagree": 0, "too_close_to_tell": 3}}, "r²SCAN against r²SCAN+rVV10": {"on_each_member's_sign": {"agree": 0, "disagree": 0, "too_close_to_tell": 3}, "on_each_pair's_order": {"agree": 0, "disagree": 0, "too_close_to_tell": 3}, "mean_difference": 0.0, "mean_absolute_difference_as_percent_of_the_mean_size": null, "mean_absolute_difference_in_changes_between_members_as_percent_of_their_mean_size": null}, "PBEsol against r²SCAN+rVV10": {"on_each_member's_sign": {"agree": 0, "disagree": 0, "too_close_to_tell": 3}, "on_each_pair's_order": {"agree": 0, "disagree": 0, "too_close_to_tell": 3}, "mean_difference": 0.0, "mean_absolute_difference_as_percent_of_the_mean_size": null, "mean_absolute_difference_in_changes_between_members_as_percent_of_their_mean_size": null}, "LDA against r²SCAN+rVV10": {"on_each_member's_sign": {"agree": 0, "disagree": 0, "too_close_to_tell": 3}, "on_each_pair's_order": {"agree": 0, "disagree": 0, "too_close_to_tell": 3}, "mean_difference": 0.0, "mean_absolute_difference_as_percent_of_the_mean_size": null, "mean_absolute_difference_in_changes_between_members_as_percent_of_their_mean_size": null}}}, {"quantity": "the gap, in eV", "methods_and_checks": ["Plane-wave PAW DFT in VASP, for free-standing layers with static nuclei, each in its method's own structure. Any values in HSE06 or the RPA are instead single points on the r²SCAN+rVV10 structures. Each layer's type of structure is assumed, and it may never have been made in that form. The layer has metal–oxygen chains along x, which halogens bridge along y, in a rectangular cell of 8 atoms. Its polar shift is the metals' along x, from midway between their oxygens. The pairing is the difference between the long and short metal–metal distances along y. The barrier is the top of the path over the polar form, with that form's lattice held. Polarisations, energies and gaps weren't checked against measurements. r²SCAN+rVV10's polar displacements are 21% off those measured in bulk crystals."], "members": [{"member": "TaOClBr (Cl and Br on alternate bridges, with the metals paired across Cl)", "note": "In r²SCAN+rVV10 and r²SCAN another form lies lower.", "r²SCAN+rVV10": 1.194, "r²SCAN": 1.178, "PBEsol": 0.817, "PBEsol with spin–orbit coupling": 0.8, "LDA": 0.776, "HSE06": 1.872}, {"member": "TaOClI (Cl and I on alternate bridges, with the metals paired across Cl)", "r²SCAN+rVV10": 1.131, "r²SCAN": 1.122, "PBEsol": 0.811, "PBEsol with spin–orbit coupling": 0.784, "LDA": 0.784, "HSE06": 1.771}, {"member": "TaOFCl (Cl and F on alternate bridges, with the metals paired across Cl)", "r²SCAN+rVV10": 1.03, "r²SCAN": 1.007, "PBEsol": 0.663, "PBEsol with spin–orbit coupling": 0.637, "LDA": 0.651, "HSE06": 1.791}], "agreement": {"margin": 0.02, "all methods": {"on_each_member's_sign": {"agree": 3, "disagree": 0}, "on_each_pair's_order": {"agree": 1, "disagree": 0, "too_close_to_tell": 2}}, "r²SCAN against r²SCAN+rVV10": {"on_each_member's_sign": {"agree": 3, "disagree": 0}, "on_each_pair's_order": {"agree": 3, "disagree": 0}, "mean_difference": -0.016, "mean_absolute_difference_as_percent_of_the_mean_size": 1.4, "mean_absolute_difference_in_changes_between_members_as_percent_of_their_mean_size": 8.5}, "PBEsol against r²SCAN+rVV10": {"on_each_member's_sign": {"agree": 3, "disagree": 0}, "on_each_pair's_order": {"agree": 2, "disagree": 0, "too_close_to_tell": 1}, "mean_difference": -0.355, "mean_absolute_difference_as_percent_of_the_mean_size": 31.7, "mean_absolute_difference_in_changes_between_members_as_percent_of_their_mean_size": 34.8}, "PBEsol with spin–orbit coupling against r²SCAN+rVV10": {"on_each_member's_sign": {"agree": 3, "disagree": 0}, "on_each_pair's_order": {"agree": 2, "disagree": 0, "too_close_to_tell": 1}, "mean_difference": -0.378, "mean_absolute_difference_as_percent_of_the_mean_size": 33.8, "mean_absolute_difference_in_changes_between_members_as_percent_of_their_mean_size": 28.7}, "LDA against r²SCAN+rVV10": {"on_each_member's_sign": {"agree": 3, "disagree": 0}, "on_each_pair's_order": {"agree": 2, "disagree": 0, "too_close_to_tell": 1}, "mean_difference": -0.381, "mean_absolute_difference_as_percent_of_the_mean_size": 34.1, "mean_absolute_difference_in_changes_between_members_as_percent_of_their_mean_size": 43.3}, "HSE06 against r²SCAN+rVV10": {"on_each_member's_sign": {"agree": 3, "disagree": 0}, "on_each_pair's_order": {"agree": 2, "disagree": 0, "too_close_to_tell": 1}, "mean_difference": 0.693, "mean_absolute_difference_as_percent_of_the_mean_size": 62.0, "mean_absolute_difference_in_changes_between_members_as_percent_of_their_mean_size": 73.8}}}]}